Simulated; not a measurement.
{"formula": "Sn", "space_group": "Fd-3m", "property": "the elastic constants, and the bulk, shear and Young's moduli", "method": {"name": "small strains, starting from the crystal as relaxed in PBE+D3", "program": "our DFT code", "run_in": "PBE+D3", "as_run": ["Our DFT code strained the relaxed crystal, in PBE+D3."], "in_general": "The cell is strained slightly along each independent direction, its atoms are relaxed, and the elastic constants are read from the stresses, in the ground state's own method and magnetic order. The moduli are Hill's means for a dense polycrystal at 0 K. They say how a perfect crystal gives at first, and nothing of when it yields or breaks. Our DFT code, VASP or ABINIT gives the forces and stresses, and our own scripts fit the constants to them. Outside our DFT code they also relax the atoms, and they correct VASP's stress for its cutoff."}, "notes": ["Our DFT code strained the relaxed crystal, in PBE+D3."], "structure": {"origin_choice": 2, "cell": {"a": 6.572}, "sites": [["Sn", "8a", 0.125, 0.125, 0.125]], "relaxed_in": "PBE+D3", "starting_structure": "a measured one from the Crystallography Open Database"}, "values": {"bulk_modulus_in_GPa": 39, "shear_modulus_in_GPa": 21, "Young's_modulus_in_GPa": 54}, "notes_on_the_results": {"notes": ["Elastic constants in GPa (atoms relaxed under strains of about 2%): C₁₁ = 58.9, C₁₂ = 29.4, C₄₄ = 27.6.", "A polycrystal, by Hill's mean: bulk modulus 39.3 GPa, shear modulus 21.5 GPa, Young's modulus 54.4 GPa, Poisson's ratio 0.27."]}, "run_times": {"this_calculation": ["Our DFT code, PBE+D3 relaxation in a fixed cell for the elastic constants, 2 runs (2 atoms, 18×18×18 k-mesh): 12 s (3 steps) and 16 s (4 steps) on 16 vCPUs (Intel Xeon)."]}}